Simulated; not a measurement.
{"formula": "Sc6CrRh5", "space_group": "Immm", "property": "altermagnetism and spin splitting", "method": {"name": "r²SCAN", "program": "dft", "known_error": "Its classing of a given order agreed with a second analysis for all 137 antiferromagnets in our tests, so it is as sure as the calculated order and structure."}, "notes": ["In the calculated order, spins are parallel out to 4.56 Å, and opposed in all of the Cr–Cr pairs at 6.50 Å and in half at 7.92 Å. The real crystal's pattern can be another.", "The remaining notes are on the crystal's structure and ground state.", "r²SCAN puts the magnetic metals Cr, Fe and Co too low in energy beside many of their compounds, so one that has been made can seem unstable, most of all where that element is among its competing phases.", "r²SCAN can give a metal moments that are too large, or that the real one lacks, and can choose the wrong order."], "values": {"is_altermagnet": false, "largest_spin_moment_within_a_sphere_μB": 3.53}, "structure": {"cell": {"a": 4.557, "b": 6.503, "c": 13.697}, "sites": [["Sc", "4g", 0, 0.2591, 0], ["Sc", "8l", 0, 0.2454, 0.33], ["Cr", "2b", 0, 0.5, 0.5], ["Rh", "2c", 0.5, 0.5, 0], ["Rh", "4i", 0, 0, 0.1625], ["Rh", "4j", 0.5, 0, 0.332]], "relaxed_in": "r²SCAN", "starting_structure": "a calculated one from the Alexandria database"}, "ground_state": {"method": "r²SCAN", "program": "dft", "energy_above_hull_meV_per_atom": 20, "magnetic_order": "antiferromagnetic"}, "notes_on_the_results": {"notes": ["It isn't an altermagnet, since a translation takes one spin's atoms to the other's, which makes the two spins' bands the same at every k-point. None of the orders that were searched is one."]}}